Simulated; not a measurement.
{"formula": "V4CSe5", "space_group": "C2/m", "property": "band gap", "method": {"name": "HSE06, without phonons or spin–orbit coupling", "program": "dft", "known_error": "In our tests on 44 magnetic insulators of 3d metals, HSE06 missed the measured gap, mostly an edge of absorption, by 0.7 eV on average, and was usually too wide."}, "notes": ["HSE06 can open a false gap in a magnetic chalcogenide, pnictide or intermetallic compound of V, Cr, Fe, Co or Ni that is really a metal, or make a real gap far too wide: in one of our tests three times the measured one.", "Coordinates of k are in the reciprocal axes of the conventional cell.", "The remaining notes are on the crystal's structure and ground state.", "Without a U, r²SCAN can turn an insulating sulfide or selenide with moments into a metal, as r²SCAN did GaV₄S₈ in our tests, though most such metals had no gap in HSE06 either.", "r²SCAN can give a metal moments that are too large, or that the real one lacks, and can choose the wrong order."], "structure": {"cell": {"a": 15.929, "b": 3.331, "c": 6.926, "beta": 102.7}, "sites": [["V", "4i", 0.124, 0, 0.0642], ["V", "4i", 0.4994, 0, 0.2055], ["C", "2a", 0, 0, 0], ["Se", "2c", 0, 0, 0.5], ["Se", "4i", 0.3384, 0, 0.1625], ["Se", "4i", 0.3422, 0, 0.6725]], "relaxed_in": "r²SCAN", "starting_structure": "a calculated one from the Alexandria database"}, "values": {"band_gap_eV": 0.1, "gap_type": "indirect", "valence_top_at": "zone-boundary point k = (1, 0, −0.5)", "conduction_bottom_at": "zone-boundary point k = (1, 0, 0)", "least_direct_gap_eV": 0.39, "least_direct_gap_at": "zone-boundary point k = (1, 0, −0.5)"}, "ground_state": {"method": "r²SCAN", "program": "dft", "energy_above_hull_meV_per_atom": 181, "band_gap_eV": 0.0, "magnetic_order": "antiferromagnetic"}, "run_times": {"this_property": ["HSE06 single point with band energies, 2 runs (10 atoms, 96 k-points, spin-polarised): 1.8 min (bands at 7 k-points) and 2.0 min (bands at 5 k-points) on 16 vCPUs (AMD EPYC).", "PBEsol+U single point, 6 runs (10 atoms, 15 k-points, spin-polarised): 10 to 28 s each on 4 vCPUs (AMD EPYC), summing to 87 s.", "PBEsol+U search for the lowest filling of the orbitals (10 atoms, 15 k-points, spin-polarised, light settings): 55 s on 4 vCPUs (AMD EPYC).", "HSE06 single point (10 atoms, 96 k-points, spin-polarised): 93 s on 16 vCPUs (AMD EPYC).", "Together these used 96 vCPU-minutes."]}}